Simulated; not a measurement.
{"formula": "HfBi2", "space_group": "Fmmm", "property": "one free layer's structure and bands, and the energy to peel it off the crystal", "method": {"name": "r²SCAN+rVV10", "program": "dft", "known_error": "In our tests its exfoliation energies lay within the wide scatter of measurements for three crystals and 35% under the one measurement for a fourth, and of gapless layers only graphene has been compared, whose work function it put 0.3 eV too low."}, "notes": ["The layer's values leave out spin–orbit coupling.", "The layer was relaxed with about 14 Å of vacuum between its images, keeping its symmetry, and wasn't tested for distortions or unstable vibrations. Its cell is converged to about 0.3% by its stress, with any steps made between relaxations in fixed cells.", "The space group and the ground state are the bulk crystal's, as are the sizes of the errors in the later notes, though their warnings about the method hold for the layer too."], "caution": "Some of these results are doubtful; see the notes after them.", "structure": {"free_layer": {"layer_group_in_its_standard_setting": "cmmm", "cell": {"a": 3.258, "b": 3.258, "gamma": 100.75}, "columns": ["element", "x", "y", "height_Å"], "atoms": [["Hf", 0.0, 0.0, 0.0], ["Bi", 0.5, 0.5, -2.239], ["Bi", 0.5, 0.5, 2.239]], "relaxed_in": "r²SCAN+rVV10"}, "bulk_crystal": {"cell": {"a": 4.178, "b": 5.078, "c": 15.923}, "sites": [["Hf", "4a", 0, 0, 0], ["Bi", "8i", 0, 0, 0.361]], "relaxed_in": "r²SCAN+rVV10", "starting_structure": "a calculated one from the Open Quantum Materials Database"}}, "values": {"exfoliation_energy_meV_per_Å2": 28.0, "exfoliation_energy_meV_per_atom": 99, "layer_band_gap_eV": 0.0, "layer_states_at_fermi_level_per_eV_per_atom": 0.46, "layer_work_function_eV": 4.23, "layer_magnetic_order": "none", "layer_thickness_between_outermost_nuclei_Å": 4.48, "layer_strain_when_freed_percent": {"least": -1.1, "greatest": -0.5}, "layer_spacing_in_the_crystal_Å": 7.96, "shortest_contact_between_layers_Å": 4.11}, "ground_state": {"method": "r²SCAN+rVV10", "program": "dft", "energy_above_hull_meV_per_atom": 53, "magnetic_order": "none"}, "notes_on_the_results": {"notes": ["The shortest contact between the crystal's layers is Bi–Bi, which may be partly a chemical bond, unlike those in the van der Waals crystals of our tests.", "The remaining notes are on the crystal's structure and ground state.", "The crystal's relaxation began in space group C2/m with 3 atoms in the primitive cell, and ended within 0.03 Å of the higher symmetry of space group Fmmm.", "The crystal lies 53 meV per atom above another structure of this formula, one from Alexandria in space group I4/mcm.", "Another structure of this formula, one from the Materials Project in space group Pnnm, lies 40 meV per atom below the crystal."]}, "run_times": {"this_property": ["r²SCAN+rVV10 single point, 3 runs (3 atoms, 2,601 k-points): 18 to 34 s each on 16 vCPUs (Intel Xeon), summing to 75 s.", "r²SCAN+rVV10 single point, 4 runs (3 atoms, 289 k-points, cell with vacuum): from 12 s to 57 s (spin-polarised) on 4 vCPUs (Intel Xeon), summing to 2.1 min.", "r²SCAN+rVV10 relaxation in a fixed cell, 4 runs (3 atoms, 289 k-points, cell with vacuum): from 15 s (3 steps) to 50 s (4 steps) on 4 vCPUs (Intel Xeon), summing to 2.1 min.", "r²SCAN+rVV10 single point with band energies (3 atoms, 289 k-points, bands at 238 k-points, cell with vacuum): 11 s on 16 vCPUs (Intel Xeon).", "Together these used 40 vCPU-minutes."]}}